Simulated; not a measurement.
{"formula": "CdAlSbTe", "space_group": "R3m", "property": "point defect", "of": {"defect": "Te vacancy"}, "method": {"name": "r²SCAN+rVV10 supercell at one k-point, searched from several starting structures in PBEsol, corrected for its size, and set against HSE06's band edges", "program": "VASP 6.6.1, with our DFT code for the band edges and the permittivity, and pydefect 0.10.1 for the correction", "known_error": "Seven anion vacancies' levels were 0.6 eV from measured ones on average; formation energies were 0.5 eV off for Schottky and Frenkel pairs, nearly all in halides, and a like calculation of neutral oxygen vacancies was 0.8 eV off."}, "notes": ["Charges from +2 to −4 were calculated, in a supercell of 48 atoms whose images lie 11.8 Å apart. There, at one mean-value k-point, away from Γ, VASP relaxed 21 defect structures with PBEsol, and then, with r²SCAN+rVV10, the best at each charge that the defect held. A relaxation stops, often at its first step in the second functional, once it is predicted to gain under 4 meV more in the first or 8 meV in the second, and that gain is counted. One that runs out of steps may have up to 50 meV left. The size correction (after Kumagai and Oba) uses a static permittivity of 11.0 to 11.6 by axis.", "The remaining notes are on the crystal's structure and ground state.", "The gap in r²SCAN+rVV10 is typically 20 to 30% too narrow, by our tests.", "With spin–orbit coupling a gap in r²SCAN+rVV10 is usually too narrow, so it needn't be nearer the real one than the gap without."], "caution": "Some of these results are doubtful; see the notes after them.", "structure": {"cell": {"a": 4.44, "c": 22.177}, "sites": [["Cd", "3a", 0, 0, 0], ["Al", "3a", 0, 0, 0.4946], ["Sb", "3a", 0, 0, 0.1249], ["Te", "3a", 0, 0, 0.614]], "relaxed_in": "r²SCAN+rVV10", "starting_structure": "a calculated one from the Materials Project"}, "values": {"host_band_gap_eV": 1.78, "stable_charges": [2, 0, -2], "further_charges_may_be_stable": true, "transition_levels": [{"charges": "+2/0", "above_valence_band_eV": 0.23, "below_conduction_band_eV": 1.55}, {"charges": "0/-2", "above_valence_band_eV": 1.31, "below_conduction_band_eV": 0.47}], "formation_energy_with_fermi_level_at_valence_band_top_eV": {"+2": 0.99, "+1": 1.73, "0": 1.44, "-1": 2.78, "-2": 4.06, "-3": 6.44}, "formation_energy_with_fermi_level_in_mid_gap_eV": 1.44, "growth_for_these_energies": {"favours_the_defect": "most", "chemical_potentials_from_elements_at_0_K_eV": {"Te": -1.03}, "in_equilibrium_with": ["the phases into which the crystal would decompose, in its place", "elemental Cd", "solid CdTe from the Materials Project"]}, "opposite_growth": {"chemical_potentials_from_elements_at_0_K_eV": {"Te": -0.63}, "in_equilibrium_with": ["the phases into which the crystal would decompose, in its place", "elemental Sb", "solid AlSb from the Materials Project", "solid CdTe from the Materials Project", "solid CdAl₂Te₄ from the Materials Project"], "adds_to_formation_energy_eV": 0.4}, "capture_of_a_carrier": {"charge_before": -2, "captures": "hole", "zero_phonon_line_eV": 1.28, "relaxation_energy_eV": 0.16, "mean_phonon_energy_meV": 19, "huang_rhys_factor": 8.2, "classical_barrier_to_nonradiative_capture_eV": 1.96, "emission_peak_if_radiative_eV": 1.12, "emission_width_at_300_K_eV": 0.22}}, "ground_state": {"method": "r²SCAN+rVV10", "program": "our DFT code", "energy_above_hull_meV_per_atom": 15, "magnetic_order": "none"}, "notes_on_the_results": {"notes": ["Aligned by the mean electrostatic potential, HSE06's valence-band top lies 0.21 eV below r²SCAN+rVV10's, and its conduction-band bottom 0.08 eV above r²SCAN+rVV10's, whose gap is 1.49 eV with the supercell's settings. These values leave out spin–orbit coupling, which narrows the ground state's gap by 0.23 eV. Unless it is said below, a deep level stays put while those edges move, so its depth changes by that edge's shift.", "The level (+2/0) takes more than one electron at once (negative U), and there the charge +1 lies 0.51 eV higher. The level (0/−2) takes more than one electron at once, but there the charge −1 lies 0.03 eV higher, so near that a negative U isn't shown.", "At a charge of +2, its nearest Al (at first 2.65 Å away) moves about 0.55 Å outwards, and its 3 nearest Cd (at first 2.82 Å away) move about 0.45 Å outwards. At a charge of 0, its nearest Al (at first 2.65 Å away) moves about 0.3 Å outwards, and its 3 nearest Cd (at first 2.82 Å away) move about 0.75 Å inwards. At a charge of −2, one Cd atom nearby moves 1.7 Å towards the site, and then has 1 Al at 2.70 Å, 2 Te at 3.04 to 3.10 Å and 2 Cd at 3.08 to 3.21 Å, while one other Cd atom moves 0.9 Å towards the site.", "These energies put the crystal 15 meV per atom above its competing phases of other formulas, which is within the functional's error, so it is taken as level with them, which narrows the chemical potentials' range or fixes them.", "At a charge of −2 the defect can capture a hole from the valence-band top, which frees 1.28 eV. The atoms then move, by 3.7 amu^½ Å in mass-weighted distance, and give 0.16 eV to phonons, so the emission peaks at 1.12 eV. Of that relaxation, 0.03 eV is the correction for the cell's size, mostly for the ions' polarisation beyond it. The motion and its forces are only those within the cell. By the forces that set off that motion, the phonons' mean energy is 19 meV, and so the Huang–Rhys factor is 8.2. That makes the band 0.13 eV wide at half its height in the cold, and 0.22 eV at 300 K. The two states' parabolas cross 2.0 eV up, which is the classical barrier to capture without light. Any error in HSE06's gap passes into these energies. This capture is at the level (−1/−2), 1.28 eV above the valence-band top and 0.50 eV below the conduction-band bottom. That isn't among the levels above, since the state at a charge of −1 misses being stable by 0.03 eV where it comes nearest. In that state, with one unpaired electron and 67% of the atoms' spin on three Cd, one Al and four Sb, one Cd atom nearby moves 1.6 Å towards the site, and then has 1 Al at 2.87 Å, 2 Te at 3.03 Å and 2 Cd at 3.06 to 3.19 Å, while one other Cd atom moves 0.8 Å towards the site. Stiff modes rule the phonons' mean energy, so the Huang–Rhys factor is a lower bound. In our tests in GaN, this method's emission peaks were 0.15 to 0.9 eV too low.", "That near the valence-band top, and at so high a charge, (+2/0) may not lie in the gap at all, given the error of the correction for the cell's size.", "With the Fermi level at the valence-band top, the formation energy is 8.72 eV at a charge of −4. By these runs that charge is never stable, and in a larger cell the defect may not keep it.", "At a charge of −3, where it isn't stable, the last carriers may be the band's own, which only so small a cell holds near the defect. The size correction reaches 1.8 eV, so the energy at a charge of −3 is less sure. Only the nearest neighbours are listed, so longer bonds may be left out."]}, "run_times": {"this_property": ["Our DFT code, r²SCAN single point, 2 runs (4 atoms): 2 s (75 k-points) and 7 s (338 k-points) on 4 vCPUs.", "Our DFT code, r²SCAN single point with band energies, 3 runs (4 atoms): from 3 s (75 k-points, bands at 3 k-points) to 14 s (196 k-points, bands at 4 k-points) on 4 vCPUs (AMD EPYC), summing to 23 s.", "Our DFT code, HSE06 single point with band energies (4 atoms, 75 k-points, bands at 1 k-point): 25 s on 16 vCPUs (AMD EPYC).", "Our DFT code, r²SCAN DFPT Γ-point phonons, permittivity and Born charges with their ground state (4 atoms, 108 k-points, 432-point k-mesh for the density and further k-points of its own for the field's response): 3.5 min on 4 vCPUs (Intel Xeon).", "pydefect, finite-size charge corrections, 25 runs: 1 to 3 s each on 4 vCPUs, summing to 56 s.", "Its runs, timed or not, include those on the perfect crystal, and any on an element, but not those behind its hull of competing phases."]}}